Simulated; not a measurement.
{"material": "amorphous SiO₂/largely crystalline HfO₂ with an oxide layer of 75% Ta and 25% Lu", "family": "dipole layers between amorphous silica and largely crystalline hafnia", "design": {"dopant": "Lu", "codopant": "Ta", "share": 75}, "added_cations_1e14_per_cm2": {"Lu": 1.81, "Ta": 5.44}, "method": "Learned potentials made this structure. NEP89 quenched the two films, and PET-MAD relaxed them, and then, with every mass set to 25 u, melted the middle of the stack at 5000 K, held it at 3200 K for 4.5 ps, cooled it to 1400 K in 9 ps and then to 100 K, and relaxed it. r²SCAN at 500 eV (PAW, Γ point, dipole correction) then relaxed it for up to 12 steps, towards 0.12 eV/Å. Atoms tagged 0 stayed where the potentials put them, and those tagged 2 moved as one body. The undoped stacks' and crystalline oxides' values were calculated beforehand in the DFT code, with the same PAW files. A threshold shift is the vacuum step of a blank, which is the same stack with a layer of HfO₂, less this stack's.", "check_against_measurements": "This method missed its check: for six elements, differences between mean shifts were 0.32 V off, where 0.25 was allowed and predicting no change gives 0.44. That supports a large change's direction, and not its size. The other quantities are unchecked. No measured shift was compared for Lu.", "limits": "There is no silicon channel, gate metal or fixed charge, and the layer was put at the interface by hand. The potentials have no explicit long-range electrostatics. PET-MAD's energies favour large dipoles more than r²SCAN's do, so it probably exaggerates differences between layers. The slab's free faces can set its gap. The melt's height is fixed by an assumed volume for each oxide, which the added thickness mostly repeats.", "note": "This is one small glass. Its step scatters from glass to glass by 0.6 to 1.2 V, depending on the layer, so only the mean of many is a prediction. A state's shares are as the DFT code divides it among the atoms, and another division would give other shares.", "zero_of_the_shifts": "The blank only adds HfO₂ to HfO₂, which should shift nothing, yet its vacuum step lies 0.26 ± 0.05 V from that of the stack with no layer, for an unknown cause. So the zero of these shifts is unsure by about that much, and those from the blank were mostly more negative than the measured ones.", "threshold_shift_of_all_cells_V": {"mean": 0.035, "standard_error": 0.078, "cells": 127, "mean_from_the_stack_with_no_layer": 0.296}, "r2SCAN": {"vacuum_step_hafnia_less_silica_eV": -1.412, "slab_gap_eV": 4.116, "highest_filled_state_shares": {"Si": 0.0, "O": 0.92, "Hf": 0.04, "Ta": 0.0, "Lu": 0.04}, "lowest_empty_state_shares": {"Si": 0.0, "O": 0.35, "Hf": 0.21, "Ta": 0.43, "Lu": 0.0}, "threshold_shift_V": 0.008, "largest_force_left_eV_per_angstrom": 0.068, "dopants": {"Lu": {"effective_coordination_number": 5.98, "oxygen_bond_angstrom": 2.205, "share_of_its_oxygens_on_Si": 0.23, "share_of_its_oxygens_on_Hf": 0.62}, "Ta": {"effective_coordination_number": 4.44, "oxygen_bond_angstrom": 1.904, "share_of_its_oxygens_on_Si": 0.36, "share_of_its_oxygens_on_Hf": 0.44}}, "Si_O_Si_bridges": 42, "oxygens_on_one_Si": 12, "O_O_bonds": 0}, "structure_from_the_learned_potentials": {"cell_angstrom": [10.5, 10.5, 29.0], "elements": "Si O Si O O Si Si O Si O O O O Si O Si O O O O Si O Si O O Si Si Si O O O O Si O O Si O O O Si O O O Si O Si O O O O O O O Si Si O O O O O O O Si Si Si O Si O O Si O O O Hf O O O Hf Hf O Hf O O O O O O O O O O Hf O O O Hf O O O Hf O O O O O Hf O O O Hf O Hf O Hf Hf O Hf O O O O O Hf Hf O Hf Hf O O O Hf O Hf Hf O O Hf O O O Hf O Hf Hf O Ta Ta O O O O Ta Ta O O O O O O O O Lu Ta O Lu O O O O Ta", "tags": "00001100011011111111101000011110101011010100110101001100111000000000110012211121221212212221111111212211222122122122121112221111221221122122211111111111111111111111111111", "positions_angstrom": [[4.75, 7.036, 8.445], [2.42, 5.132, 5.699], [0.911, 1.338, 5.964], [9.968, 1.146, 5.195], [7.276, 6.168, 15.29], [7.33, 5.576, 9.135], [4.015, 5.354, 6.076], [6.361, 6.863, 8.655], [9.177, 10.267, 5.628], [10.304, 8.543, 9.634], [6.348, 10.49, 12.462], [8.077, 5.046, 7.797], [0.312, 2.423, 12.691], [3.823, 2.358, 10.261], [6.868, 4.136, 9.821], [2.412, 7.022, 15.701], [9.242, 4.428, 12.062], [8.691, 9.982, 11.464], [4.372, 1.249, 9.144], [2.27, 8.526, 9.349], [1.754, 4.534, 9.28], [4.184, 5.686, 7.685], [3.178, 8.038, 10.616], [8.884, 2.545, 7.909], [4.571, 6.675, 5.288], [6.017, 2.934, 6.051], [1.333, 4.062, 6.292], [7.848, 0.622, 12.291], [1.973, 7.094, 14.13], [9.313, 0.738, 16.469], [2.742, 1.575, 11.206], [9.097, 10.41, 7.268], [0.239, 3.878, 11.896], [2.568, 8.235, 5.307], [5.172, 2.692, 11.114], [8.727, 3.839, 6.936], [0.79, 10.185, 11.673], [6.956, 1.389, 9.567], [7.56, 3.459, 5.847], [8.237, 5.685, 11.859], [10.188, 4.301, 6.299], [8.51, 0.89, 13.73], [1.618, 2.688, 5.458], [0.97, 7.788, 8.66], [1.288, 6.149, 8.981], [10.084, 9.886, 10.599], [4.386, 8.223, 7.384], [8.794, 6.929, 12.83], [6.209, 0.022, 7.303], [9.916, 0.708, 9.659], [0.701, 8.116, 7.126], [10.209, 9.089, 5.107], [3.148, 3.831, 9.879], [2.293, 6.073, 12.924], [6.171, 10.5, 5.673], [0.667, 1.459, 7.563], [8.266, 6.201, 10.313], [7.714, 2.164, 11.719], [4.239, 7.036, 9.938], [5.818, 1.536, 5.212], [7.659, 10.104, 5.098], [1.819, 3.884, 7.814], [4.148, 8.184, 5.762], [5.887, 1.155, 8.413], [1.2, 8.951, 5.821], [4.926, 4.071, 5.659], [9.696, 1.158, 8.153], [5.078, 9.391, 5.172], [0.634, 3.924, 10.312], [6.705, 2.702, 10.572], [1.77, 10.483, 5.833], [5.759, 2.565, 7.622], [6.734, 2.67, 17.919], [4.229, 2.587, 23.478], [0.229, 9.591, 21.89], [3.128, 10.252, 17.066], [3.948, 9.861, 19.7], [6.071, 9.427, 19.572], [6.895, 7.837, 22.375], [5.109, 8.083, 18.27], [4.231, 6.086, 23.477], [3.086, 0.838, 23.9], [9.119, 1.555, 19.367], [5.528, 7.836, 23.848], [2.526, 5.426, 16.092], [0.231, 6.089, 21.89], [5.479, 9.59, 21.892], [6.681, 7.554, 20.229], [0.276, 4.337, 23.845], [8.005, 2.587, 22.086], [8.007, 6.088, 22.085], [0.854, 6.18, 19.768], [8.209, 9.624, 19.02], [0.773, 0.482, 14.652], [0.737, 3.021, 17.964], [4.901, 6.278, 19.54], [8.662, 3.344, 15.795], [9.52, 7.336, 19.536], [8.335, 4.338, 23.898], [8.071, 5.819, 19.39], [5.476, 2.588, 21.891], [3.087, 7.838, 23.899], [9.593, 4.623, 19.93], [1.319, 8.077, 20.291], [0.226, 2.586, 21.887], [9.48, 2.586, 23.474], [3.084, 4.338, 23.902], [5.262, 7.75, 13.273], [5.526, 4.336, 23.847], [9.483, 9.586, 23.478], [6.493, 0.889, 20.154], [9.48, 6.086, 23.475], [0.279, 0.838, 23.847], [7.944, 0.887, 17.966], [1.644, 4.338, 22.374], [2.757, 9.588, 22.088], [10.164, 9.259, 19.796], [5.479, 6.087, 21.89], [0.685, 9.965, 18.217], [4.431, 4.314, 19.512], [1.611, 4.265, 20.264], [8.337, 0.839, 23.902], [4.231, 9.588, 23.476], [6.894, 0.838, 22.376], [6.263, 5.643, 18.145], [0.336, 9.706, 16.191], [6.895, 4.358, 16.631], [5.326, 4.263, 15.432], [2.754, 2.588, 22.089], [2.758, 6.086, 22.088], [5.645, 2.751, 19.703], [5.527, 0.839, 23.849], [1.643, 0.837, 22.373], [10.32, 4.435, 16.692], [2.991, 6.322, 19.116], [8.006, 9.588, 22.094], [1.646, 7.837, 22.374], [1.38, 0.93, 20.218], [8.337, 7.835, 23.901], [0.278, 7.839, 23.846], [6.893, 4.337, 22.374], [6.898, 4.327, 20.299], [9.783, 1.938, 14.75], [0.014, 2.837, 19.818], [3.303, 2.922, 16.586], [1.879, 0.912, 12.76], [8.855, 6.978, 14.709], [3.74, 1.939, 19.017], [3.51, 5.128, 13.495], [2.86, 2.309, 13.772], [8.616, 5.218, 17.555], [4.671, 9.242, 16.698], [4.869, 9.494, 13.064], [4.008, 9.208, 11.324], [10.158, 5.848, 15.2], [1.382, 8.04, 16.387], [9.288, 8.621, 15.48], [0.787, 5.639, 17.913], [3.085, 10.177, 13.47], [5.28, 9.785, 15.024], [2.421, 7.032, 11.642], [5.54, 5.741, 13.877], [2.862, 3.68, 15.031], [1.158, 4.97, 12.658], [2.692, 4.217, 18.255], [6.817, 5.229, 12.394], [0.895, 3.374, 15.227], [6.081, 10.323, 17.64], [3.916, 7.634, 15.911], [2.728, 0.403, 18.917]]}, "structure_after_r2SCAN": {"cell_angstrom": [10.5, 10.5, 29.0], "elements": "Si O Si O O Si Si O Si O O O O Si O Si O O O O Si O Si O O Si Si Si O O O O Si O O Si O O O Si O O O Si O Si O O O O O O O Si Si O O O O O O O Si Si Si O Si O O Si O O O Hf O O O Hf Hf O Hf O O O O O O O O O O Hf O O O Hf O O O Hf O O O O O Hf O O O Hf O Hf O Hf Hf O Hf O O O O O Hf Hf O Hf Hf O O O Hf O Hf Hf O O Hf O O O Hf O Hf Hf O Ta Ta O O O O Ta Ta O O O O O O O O Lu Ta O Lu O O O O Ta", "tags": "00001100011011111111101000011110101011010100110101001100111000000000110012211121221212212221111111212211222122122122121112221111221221122122211111111111111111111111111111", "positions_angstrom": [[4.75, 7.036, 8.445], [2.42, 5.132, 5.699], [0.911, 1.338, 5.964], [9.968, 1.146, 5.195], [7.267, 6.448, 15.145], [7.34, 5.601, 9.114], [4.015, 5.354, 6.076], [6.361, 6.863, 8.655], [9.177, 10.267, 5.628], [10.327, 8.552, 9.672], [6.341, 10.637, 12.364], [8.077, 5.046, 7.797], [0.274, 2.564, 12.625], [3.822, 2.399, 10.232], [6.854, 4.187, 9.812], [2.373, 7.301, 15.59], [9.232, 4.583, 12.079], [8.694, 10.046, 11.474], [4.369, 1.268, 9.137], [2.272, 8.596, 9.253], [1.764, 4.564, 9.264], [4.184, 5.686, 7.685], [3.172, 8.175, 10.539], [8.884, 2.545, 7.909], [4.571, 6.675, 5.288], [6.017, 2.934, 6.051], [1.333, 4.062, 6.292], [7.86, 0.726, 12.249], [1.95, 7.328, 14.012], [9.294, 1.044, 16.373], [2.716, 1.649, 11.164], [9.097, 10.41, 7.268], [0.218, 4.024, 11.86], [2.568, 8.235, 5.307], [5.172, 2.733, 11.088], [8.727, 3.839, 6.936], [0.776, 10.254, 11.684], [6.954, 1.412, 9.563], [7.56, 3.459, 5.847], [8.268, 5.855, 11.791], [10.188, 4.301, 6.299], [8.486, 1.034, 13.696], [1.618, 2.688, 5.458], [0.97, 7.788, 8.66], [1.316, 6.174, 8.964], [10.086, 9.912, 10.608], [4.386, 8.223, 7.384], [8.824, 7.144, 12.684], [6.209, 0.022, 7.303], [9.917, 0.721, 9.658], [0.701, 8.116, 7.126], [10.209, 9.089, 5.107], [3.156, 3.882, 9.867], [2.253, 6.271, 12.837], [6.171, 10.5, 5.673], [0.667, 1.459, 7.563], [8.338, 6.251, 10.219], [7.755, 2.267, 11.664], [4.245, 7.134, 9.936], [5.818, 1.536, 5.212], [7.659, 10.104, 5.098], [1.819, 3.884, 7.814], [4.148, 8.184, 5.762], [5.887, 1.155, 8.413], [1.2, 8.951, 5.821], [4.926, 4.071, 5.659], [9.696, 1.158, 8.153], [5.078, 9.391, 5.172], [0.614, 4.001, 10.283], [6.702, 2.748, 10.538], [1.77, 10.483, 5.833], [5.759, 2.565, 7.622], [6.707, 3.027, 17.811], [4.19, 2.98, 23.334], [0.19, 9.984, 21.746], [3.098, 10.602, 16.912], [3.9, 10.238, 19.533], [6.059, 9.8, 19.427], [6.856, 8.23, 22.232], [5.097, 8.441, 18.147], [4.193, 6.479, 23.333], [3.047, 1.231, 23.756], [9.087, 1.946, 19.218], [5.489, 8.228, 23.704], [2.486, 5.698, 15.969], [0.192, 6.482, 21.746], [5.44, 9.983, 21.748], [6.662, 7.937, 20.094], [0.237, 4.73, 23.701], [7.966, 2.98, 21.943], [7.968, 6.48, 21.941], [0.854, 6.558, 19.607], [8.18, 10.002, 18.891], [0.743, 0.731, 14.56], [0.729, 3.361, 17.834], [4.889, 6.65, 19.383], [8.626, 3.626, 15.677], [9.504, 7.711, 19.362], [8.296, 4.73, 23.754], [8.065, 6.193, 19.241], [5.438, 2.981, 21.747], [3.048, 8.231, 23.755], [9.567, 4.988, 19.798], [1.29, 8.465, 20.151], [0.187, 2.979, 21.743], [9.442, 2.979, 23.33], [3.046, 4.731, 23.759], [5.208, 7.941, 13.198], [5.488, 4.729, 23.703], [9.444, 9.979, 23.334], [6.465, 1.265, 20.01], [9.441, 6.479, 23.331], [0.24, 1.231, 23.703], [7.902, 1.255, 17.838], [1.605, 4.73, 22.23], [2.718, 9.981, 21.944], [10.144, 9.632, 19.668], [5.44, 6.48, 21.746], [0.658, 10.302, 18.083], [4.43, 4.692, 19.289], [1.594, 4.642, 20.118], [8.298, 1.232, 23.758], [4.192, 9.98, 23.333], [6.855, 1.23, 22.232], [6.274, 6.03, 17.994], [0.281, 9.983, 16.082], [6.889, 4.681, 16.524], [5.331, 4.522, 15.349], [2.715, 2.981, 21.945], [2.719, 6.479, 21.944], [5.611, 3.127, 19.573], [5.488, 1.232, 23.705], [1.605, 1.23, 22.229], [10.296, 4.753, 16.563], [2.972, 6.704, 18.972], [7.967, 9.981, 21.95], [1.607, 8.23, 22.23], [1.343, 1.294, 20.072], [8.298, 8.228, 23.758], [0.239, 8.232, 23.702], [6.854, 4.73, 22.23], [6.854, 4.723, 20.16], [9.718, 2.196, 14.649], [-0.008, 3.208, 19.682], [3.238, 3.192, 16.455], [1.828, 1.043, 12.729], [8.836, 7.268, 14.564], [3.714, 2.319, 18.904], [3.488, 5.344, 13.391], [2.814, 2.505, 13.678], [8.615, 5.543, 17.421], [4.629, 9.568, 16.575], [4.842, 9.682, 12.976], [3.963, 9.374, 11.24], [10.136, 6.143, 15.066], [1.327, 8.322, 16.251], [9.241, 8.908, 15.35], [0.755, 5.977, 17.772], [3.067, 10.347, 13.445], [5.308, 10.029, 14.906], [2.353, 7.199, 11.539], [5.534, 5.939, 13.767], [2.778, 3.909, 14.887], [1.153, 5.122, 12.597], [2.671, 4.572, 18.092], [6.817, 5.449, 12.28], [0.837, 3.635, 15.101], [6.048, 10.683, 17.504], [3.856, 7.946, 15.83], [2.693, 0.789, 18.749]]}, "run_times": ["melt and quench of 2 cells with the learned potential PET-MAD, 64 runs (170 atoms): 3,289 to 6,056 s each on 4 vCPUs (AMD EPYC, Intel Xeon).", "r²SCAN relaxation, 127 runs (170 atoms): 133 to 1,243 s each on 16 vCPUs (AMD EPYC, Intel Xeon).", "HSE06 single point, 4 runs (170 atoms): 658 to 1,104 s each on 16 vCPUs (AMD EPYC, Intel Xeon)."]}